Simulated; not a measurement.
{"formula": "YBi2InO6", "space_group": "P2_1/c", "property": "electric field gradients and quadrupole couplings", "method": {"name": "r²SCAN", "program": "dft", "known_error": "In our tests on 74 crystals, 83 quadrupole couplings of various elements lay typically 10% from the measured ones, and within 25% four times in five, though small ones can be far off."}, "notes": ["The gradients are for atoms at rest. Vzz is the tensor's principal value of largest size. A coupling is the size of eQVzz/h, for the isotope's tabulated quadrupole moment Q (Stone, IAEA, INDC(NDS)-0833, 2021, and for Bi arXiv:2503.19488). A site's number counts its element's sites in the structure's order. The gradients are calculated with harder PAW data than usual, which can change the gradients at elements other than Bi by about a tenth.", "Spin–orbit coupling is left out, which can move the gradients at and beside Bi and In. In our tests it moved some heavy elements' by next to nothing, and Bi's in Bi₂Se₃ by over half.", "The remaining notes are on the crystal's structure and ground state.", "With spin–orbit coupling a gap in r²SCAN is usually too narrow, so it needn't be nearer the real one than the gap without."], "caution": "Some of these results are doubtful; see the notes after them.", "structure": {"cell": {"a": 5.666, "b": 6.14, "c": 10.007, "beta": 124.36}, "sites": [["Y", "2a", 0, 0, 0], ["Bi", "4e", 0.2351, 0.0351, 0.7475], ["In", "2d", 0.5, 0, 0.5], ["O", "4e", 0.1117, 0.1774, 0.4399], ["O", "4e", 0.2729, 0.6872, 0.4354], ["O", "4e", 0.3957, 0.0491, 0.2554]], "relaxed_in": "r²SCAN", "starting_structure": "a calculated one from the Alexandria database"}, "values": {"sites": {"Y": {"Vzz_1e21_V_per_m2": 3.24, "asymmetry": 1.0}, "Bi": {"Vzz_1e21_V_per_m2": 17.9, "asymmetry": 0.26, "Vzz_axis": "at 90° to its shortest bond (to O)", "isotope": "209Bi", "quadrupole_coupling_size_MHz": 182, "highest_NQR_line_MHz": 30.2}, "In": {"Vzz_1e21_V_per_m2": 2.31, "asymmetry": 0.68, "isotope": "115In", "quadrupole_coupling_size_MHz": 43.2, "highest_NQR_line_MHz": 6.92}, "O1": {"Vzz_1e21_V_per_m2": 3.46, "asymmetry": 0.8, "isotope": "17O", "quadrupole_coupling_size_MHz": 2.14, "highest_NQR_line_MHz": 0.585}, "O2": {"Vzz_1e21_V_per_m2": 4.31, "asymmetry": 0.45, "isotope": "17O", "quadrupole_coupling_size_MHz": 2.67, "highest_NQR_line_MHz": 0.772}, "O3": {"Vzz_1e21_V_per_m2": 5.5, "asymmetry": 0.74, "isotope": "17O", "quadrupole_coupling_size_MHz": 3.41, "highest_NQR_line_MHz": 0.941}}}, "ground_state": {"method": "r²SCAN", "program": "dft", "energy_above_hull_meV_per_atom": 57, "magnetic_order": "none"}, "notes_on_the_results": {"notes": ["By Löwdin's projections, Bi's p orbital along the axis of Vzz holds 0.52 electrons, and the two across it 0.56 each on average. These counts move charge from anions to cations, so they compare only between sites with like neighbours, and to about 0.03 electron. In our tests an imbalance of under 0.2 electron followed the gradient poorly.", "Where the asymmetry is near 1, Vzz's sign and axis say little.", "The remaining notes are on the crystal's structure and ground state.", "Without spin–orbit coupling, a wide gap in r²SCAN of an oxide of Bi is typically within about 10% of the measured edge of absorption."]}, "run_times": {"this_property": ["r²SCAN single point with electric field gradients (20 atoms, 140 k-points, 800 eV cutoff): 22 s on 16 vCPUs (AMD EPYC).", "r²SCAN single point (20 atoms, 140 k-points): 15 s on 16 vCPUs (AMD EPYC).", "Together these used 9.9 vCPU-minutes."]}}